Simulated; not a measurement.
{"formula": "CuAuS4", "space_group": "P2/c", "property": "Mössbauer parameters", "of": {"nucleus": "197Au"}, "method": {"name": "r²SCAN", "program": "dft", "known_error": "Those of linear gold(I) were 11 to 38% too small, and those of square-planar gold(III) up to 1.9 mm/s off, most of all where the measured one is near zero."}, "notes": ["Spin–orbit coupling is left out, which can move the gradients at and beside Au. In our tests it moved some heavy elements' by next to nothing, and Bi's in Bi₂Se₃ by over half.", "The remaining notes are on the crystal's structure and ground state.", "r²SCAN puts Cu's and Ag's filled d levels too high, so such a compound's gap is typically 0.6 to 1.1 eV too narrow, and can close."], "structure": {"cell": {"a": 7.634, "b": 4.256, "c": 8.41, "beta": 123.22}, "sites": [["Cu", "2e", 0, 0.0489, 0.25], ["Au", "2b", 0.5, 0.5, 0], ["S", "4g", 0.1952, 0.3904, 0.1919], ["S", "4g", 0.2803, 0.1353, 0.0341]], "relaxed_in": "r²SCAN", "starting_structure": "a calculated one from the Alexandria database"}, "values": {"sites": {"Au": {"isomer_shift_mm_per_s": null, "quadrupole_splitting_mm_per_s": 2.89, "Vzz_1e21_V_per_m2": 26.5, "asymmetry": 0.4, "Vzz_axis": "at 88° to its shortest bond (to S)"}}}, "ground_state": {"method": "r²SCAN", "program": "dft", "energy_above_hull_meV_per_atom": 37, "magnetic_order": "none"}, "notes_on_the_results": {"notes": ["The parameters are for atoms at rest. Velocities are for the γ ray of 77.3 keV. The splitting has the sign of eQVzz, for the ground level's tabulated quadrupole moment Q of +547 mb (Stone, IAEA, INDC(NDS)-0833, 2021).", "At Au the isomer shift comes out as +1.73 mm/s.", "By Löwdin's projections in the DFT code, Au's d orbitals hold 9.44 electrons, and dxy + dx²−y² − (dxz + dyz)/2 − dz² is −0.36, with z along the axis of Vzz. These counts move charge from anions to cations, so they compare only between sites with like neighbours, and to about 0.03 electron. A positive imbalance makes Vzz more positive, but uneven p orbitals, which aren't counted, often outweigh it.", "The isomer shift is against a source in Pt, from the density at the nucleus by a straight line that is fitted to the measured shifts of 12 sites. It misses those by nearly a fifth of their range, so the shift isn't given as a value."]}, "run_times": {"this_property": ["r²SCAN single point with electric field gradients (12 atoms, 168 k-points): 16 s on 4 vCPUs (Intel Xeon).", "r²SCAN single point (12 atoms, 168 k-points): 25 s on 4 vCPUs (AMD EPYC).", "Together these used 2.7 vCPU-minutes."]}}